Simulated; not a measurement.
{"subject": "GaAlAs₂ with Se on 3.12% of the As sites (6.8×10²⁰ cm⁻³)", "series": ["Dopants on 3.12% of the As sites of GaAlAs₂ (6.8×10²⁰ cm⁻³)", "Se on As in GaAlAs₂"], "host": {"name": "GaAlAs₂", "space_group": "P-4m2", "conventional_vectors_ang": {"a": [0.0, -4.014, 0.0], "b": [4.014, 0.0, 0.0], "c": [0.0, 0.0, 5.669]}, "about": "Its lattice was relaxed beforehand in our DFT code, with r²SCAN. It's an ordered model of an alloy whose real crystals are usually disordered.", "conduction_edge_at": "R", "valence_edge_at": "Γ"}, "cell": {"about": "One neutral dopant in a periodic cell with the undoped lattice, so the dopants form an ordered array, all of them substitutional, with no pairs, clusters or compensating defects. It doesn't show whether so much can be dissolved, or how much of it would be active in a real sample. In particular, one neutral dopant can't form a negative DX centre by taking another's electron.", "formula": "Ga16Al16As31Se", "nearest_dopants_apart_ang": 11.4, "vectors_ang": [[8.028, 8.028, 0.0], [-8.028, 8.028, 0.0], [0.0, 8.028, 11.338]]}, "structure": {"method": "r²SCAN in VASP 6.6.1 (our patched build), on a k-mesh of 3×3×3, through Γ, with our own optimiser. PBEsol first relaxed 6 starts with no symmetry in a cell of 64 atoms: the dopant on its site, with its neighbours moved out or in, with a bond broken in either of two ways, and shaken. r²SCAN then relaxed the lowest few there, each with the symmetry that it nearly had, and the best once more with no symmetry and a bond stretched. A form with less symmetry is taken only if it's lower by about 0.03 eV. In r²SCAN, a dopant whose valence differs from the replaced atom's began with a moment, and unless one is given lost it, or was lower without it. A hybrid's own relaxation, which wasn't run, might trap a carrier that this leaves free.", "site": "As site, beside 2 Al and 2 Ga", "point_group": "mm2", "keeps_the_site's_symmetry": true, "dopant's_move_ang": 0.0, "bonds_ang": ["Al 2.509", "Al 2.509", "Ga 2.608", "Ga 2.608"], "the_replaced_atom's_bonds_ang": ["Al 2.454", "Al 2.454", "Ga 2.460", "Ga 2.460"], "atoms_near_the_dopant_ang": ["Se 0.000 0.000 0.000", "Al 2.047 0.000 1.450", "Al -2.047 0.000 1.450", "Ga 0.000 -2.129 -1.506", "Ga 0.000 2.129 -1.506", "As 1.997 -2.012 2.820", "As -1.997 2.012 2.820", "As 1.997 2.012 2.820", "As -1.997 -2.012 2.820", "As 4.004 0.000 -0.007", "As -4.004 0.000 -0.007", "As 0.000 4.032 0.014", "As 0.000 -4.032 0.014", "As -2.025 -2.002 -2.860", "As 2.025 -2.001 -2.860", "As -2.025 2.002 -2.860", "As 2.025 2.002 -2.860"]}, "lattice_strain": {"method": "r²SCAN in VASP 6.6.1 (our patched build): the doped cell's stress, less the undoped cell's and corrected for the plane waves' cutoff and the forces left on its atoms, over the host's stiffness. This is the strain that would free the cell, to first order, averaged over the dopant's orientations. It includes the free carriers' own effect. The bands below are at the undoped lattice, and the gap's further change is the undoped host's under this strain, in r²SCAN.", "known_error": "Against measured lattices, for 17 dopants in Si, Ge, diamond, GaAs, GaSb and two oxides, the median error in the strain over the dopants' density was 0.25 Å³, or 9%, with every sign right, which passed our check. In those oxides, Nb's in SrTiO₃ was 1% too large, and Sn's in In₂O₃ 37% too small. It has no layered host. ", "mean_linear_strain_percent": 0.132, "by_axis_percent": {"across c": 0.119, "along c": 0.159}, "linear_strain_over_the_dopants'_density_ang3": 1.93, "gap's_further_change_eV": -0.014}, "bands": {"method": "Each method is a self-consistent run in VASP 6.6.1 (our patched build) on the structure above, with a Gaussian smearing of 0.08 eV and no spin–orbit coupling. Our own script unfolds its orbitals by projecting them on the host's Bloch states. A doped cell's band edge is where most of the weight of the host's edge state has gone, so the dopant's own states may lie in the gap beyond it. Where the dopant splits degenerate states, an edge or valley is the mean of those that fold onto one k-point of the cell. Changes are from the same cell with no dopant, and an edge's own shift is against the mean potential at the cores of the host's atoms beyond the dopant's neighbours. A share on an atom is that of the weight within all the atoms' spheres. Carriers count as free where over half of their orbital (or 35%, if that gives a whole number of them) lies on the host's few states nearest the edge, or nearly all on its nearest dozen, and the edge itself holds some. Two filled orbitals that share one such state evenly count as one. The plane waves reach 430 eV, with the PAW files Al_GW, As_GW, Ga_d_GW and Se_GW. The undoped host's Fermi surface for that many carriers comes from fine k-meshes of its primitive cell, in the same method, at 0 K, and gives the rigid bands' values. The unfolded band's shift and slope at 4 pairs of k-points then give the values with the dopant, and those with the same carriers in a uniform background in its place. Those points lie away from the array's Bragg planes, on HSE06's surface for the nearest of 0.5, 1, 2 or 3 carriers in the cell. An ordered array also slows an orbital just by mixing in the host's states that it folds nearby, as a random alloy wouldn't. So the slope is divided by that which the same mixture of up to 14 of the nearest would have in the rigid bands. The Fermi level and the edges keep the array's repulsion between those states, except among nearly level ones, whose mean is taken. The optical mass is ne²/ε₀ωp², with ωp unscreened, so a measured plasma edge lies lower by about √ε∞. It has no enhancement by phonons. None of these functionals has the carriers' dynamical screening, which narrows a real doped crystal's gap, and only the hybrid has part of their exchange. The absorption edge is the lowest vertical transition that the carriers don't block, whether or not it's allowed, with no excitons or band tails. The band that holds no carriers is taken to shift as its edge does. The array folds host states near the conduction edge onto each other, and the dopant's self-consistent potential mixes them. The scattering potential is the root-mean-square matrix element between those that first become nearly level, about 0.00 eV from the edge and 1.11 Å⁻¹ apart, times the cell's volume. Where a second band is nearly level at the same wavevector, the mean includes the element with it too, which may be zero by symmetry. In the Born approximation the rate of scattering between them goes as its square. It isn't a mobility, and says nothing of scattering between other states. It's left out where the dopant mixes them strongly with further levels.", "known_error": "The masses missed our check against measured plasma energies: for 10 pairs of host and dopant, HSE06's median error was 32%, and the meta-GGAs' 19 to 34%. In HSE06, Mo in In₂O₃ got no mass, and counts as a miss. P in Ge was within 1%, Sn in In₂O₃ about 10% too light, C in GaAs 45% too heavy, and Nb in SrTiO₃ 65% too light. Two labs' masses for Al in ZnO themselves differ by a factor of 1.8. The rise of the absorption edge, or of the Fermi level over the valence edge, missed our check: for 10 donors in oxides and GaN, HSE06's was always above the measured one, by a median of 0.24 eV, or 82%, and the meta-GGAs' by 0.23 to 0.29 eV. It had the right order in 39 of the 41 pairs of one lab's samples that differ by over 0.05 eV. The gap's narrowing by carriers missed our check: for Si in β-Ga₂O₃ and Zn in GaAs, HSE06 gave only about 12% of that inferred from measurements, and the meta-GGAs about 5%. In our tests on F in ZnO and Al in Si, a cutoff of 620 eV with finer grids moved the meta-GGAs' change of gap, Fermi level and mass by at most 1%. For Al in 54 atoms of Si, a finer k-mesh moved HSE06's by 3%, 1% and under 1%. The array's shape matters. For 147 dopants in two shapes of cell, scaled to one concentration, r²SCAN's change of gap differed by a median of 0.012 eV (28% of it), and for one in ten by over 0.04 eV, or more than its own size. Between two shapes of cell, for 120 donors and acceptors in r²SCAN, the dopant's effect on the Fermi level differed by a median of 0.006 eV (2% of its depth), and for one in ten by over 0.04 eV (9%). Its effect on the mass differed by under 4% of the mass for nine in ten. ", "HSE06, a screened hybrid": {"k_mesh": "2×2×2, shifted off Γ", "spin": "It was run without spin.", "outcome": "Each dopant gives 1 free electron to the host's conduction band, or 6.8×10²⁰ cm⁻³.", "undoped_gap_eV": 1.825, "gap_change_eV": -0.02, "conduction_edge": {"shift_eV": -0.088, "weight_kept_percent": 95, "on_the_dopant_percent": 2.2, "split_between": [{"shift_eV": -0.192, "weight_percent": 32}, {"shift_eV": -0.035, "weight_percent": 63}]}, "valence_edge": {"shift_eV": -0.068, "weight_kept_percent": 98, "on_the_dopant_percent": 1.5}, "next_valleys": [{"band": "conduction", "at": "Γ", "from_the_edge_when_undoped_eV": 0.051, "change_eV": -0.013}, {"band": "conduction", "at": "0.94 of the way from Γ to M", "from_the_edge_when_undoped_eV": 0.254, "change_eV": 0.035}], "free_electrons": {"with_the_dopant": {"fermi_level_above_the_conduction_edge_eV": 0.421, "fermi_level_above_the_valence_edge_eV": 2.226, "absorption_edge's_rise_eV": 0.354, "optical_mass_in_electron_masses": 0.324, "unscreened_plasma_energy_eV": 1.71}, "undoped_in_a_uniform_background": {"gap_change_eV": -0.018, "fermi_level_above_the_conduction_edge_eV": 0.395, "absorption_edge's_rise_eV": 0.33, "optical_mass_in_electron_masses": 0.322, "unscreened_plasma_energy_eV": 1.71}, "undoped_with_rigid_bands": {"fermi_level_above_the_conduction_edge_eV": 0.4, "absorption_edge's_rise_eV": 0.353, "optical_mass_in_electron_masses": 0.324, "optical_mass_by_axis": {"across c": 0.306, "along c": 0.367}, "unscreened_plasma_energy_eV": 1.71, "states_at_the_fermi_level_per_eV_cm3": 4.9e+21}}, "band_at_the_fermi_surface": {"slope_over_the_undoped_band's": 1.0, "at_each_pair_of_k_points": [1.0, 1.01, 0.99, 0.99], "with_only_the_seven_nearest_put_down_to_the_array": 1.0, "with_the_array's_own_slowing": 0.99, "weight_kept_percent": 95, "on_the_dopant_percent": 2.7, "mostly_in_its_shell": "s", "on_the_replaced_atom_when_undoped_percent": 1.1}, "scattering_potential_for_electrons_eV_ang3": 61.0}, "r²SCAN, a meta-GGA": {"k_mesh": "5×5×5, through Γ", "spin": "It was run without spin.", "outcome": "Each dopant gives 1 free electron to the host's conduction band, or 6.8×10²⁰ cm⁻³.", "undoped_gap_eV": 1.448, "gap_change_eV": -0.001, "conduction_edge": {"shift_eV": -0.07, "weight_kept_percent": 97, "on_the_dopant_percent": 2.1, "split_between": [{"shift_eV": -0.145, "weight_percent": 36}, {"shift_eV": -0.038, "weight_percent": 50}, {"shift_eV": 0.029, "weight_percent": 11}]}, "valence_edge": {"shift_eV": -0.069, "weight_kept_percent": 98, "on_the_dopant_percent": 1.5}, "next_valleys": [{"band": "conduction", "at": "Γ", "from_the_edge_when_undoped_eV": 0.074, "change_eV": -0.01}, {"band": "conduction", "at": "0.94 of the way from Γ to M", "from_the_edge_when_undoped_eV": 0.304, "change_eV": 0.021}], "free_electrons": {"with_the_dopant": {"fermi_level_above_the_conduction_edge_eV": 0.451, "fermi_level_above_the_valence_edge_eV": 1.898, "absorption_edge's_rise_eV": 0.378, "optical_mass_in_electron_masses": 0.324, "unscreened_plasma_energy_eV": 1.71}, "undoped_in_a_uniform_background": {"gap_change_eV": -0.003, "fermi_level_above_the_conduction_edge_eV": 0.434, "absorption_edge's_rise_eV": 0.36, "optical_mass_in_electron_masses": 0.327, "unscreened_plasma_energy_eV": 1.7}, "undoped_with_rigid_bands": {"fermi_level_above_the_conduction_edge_eV": 0.44, "absorption_edge's_rise_eV": 0.368, "optical_mass_in_electron_masses": 0.328, "optical_mass_by_axis": {"across c": 0.305, "along c": 0.386}, "unscreened_plasma_energy_eV": 1.7, "states_at_the_fermi_level_per_eV_cm3": 5e+21}, "rigid_bands'_change_with_spin_orbit_coupling": {"fermi_level's_depth_eV": -0.001, "optical_mass_percent": 0}}, "band_at_the_fermi_surface": {"slope_over_the_undoped_band's": 1.01, "at_each_pair_of_k_points": [1.0, 1.01, 0.98, 1.04], "with_only_the_seven_nearest_put_down_to_the_array": 1.01, "with_the_array's_own_slowing": 0.97, "weight_kept_percent": 95, "on_the_dopant_percent": 2.7, "mostly_in_its_shell": "s", "on_the_replaced_atom_when_undoped_percent": 1.1}, "scattering_potential_for_electrons_eV_ang3": 54.0}, "TASK, a meta-GGA made for band gaps": {"k_mesh": "5×5×5, through Γ", "spin": "It was run without spin.", "outcome": "Each dopant gives 1 free electron to the host's conduction band, or 6.8×10²⁰ cm⁻³.", "undoped_gap_eV": 1.996, "gap_change_eV": -0.012, "conduction_edge": {"shift_eV": -0.084, "weight_kept_percent": 97, "on_the_dopant_percent": 2.3, "split_between": [{"shift_eV": -0.142, "weight_percent": 43}, {"shift_eV": -0.053, "weight_percent": 49}]}, "valence_edge": {"shift_eV": -0.072, "weight_kept_percent": 98, "on_the_dopant_percent": 1.4}, "next_valleys": [{"band": "conduction", "at": "Γ", "from_the_edge_when_undoped_eV": 0.16, "change_eV": -0.002}, {"band": "conduction", "at": "0.94 of the way from Γ to M", "from_the_edge_when_undoped_eV": 0.352, "change_eV": 0.02}], "free_electrons": {"with_the_dopant": {"fermi_level_above_the_conduction_edge_eV": 0.471, "fermi_level_above_the_valence_edge_eV": 2.456, "optical_mass_in_electron_masses": 0.34, "unscreened_plasma_energy_eV": 1.67}, "undoped_in_a_uniform_background": {"gap_change_eV": -0.017, "fermi_level_above_the_conduction_edge_eV": 0.459, "optical_mass_in_electron_masses": 0.335, "unscreened_plasma_energy_eV": 1.68}, "undoped_with_rigid_bands": {"fermi_level_above_the_conduction_edge_eV": 0.464, "optical_mass_in_electron_masses": 0.336, "optical_mass_by_axis": {"across c": 0.318, "along c": 0.378}, "unscreened_plasma_energy_eV": 1.68, "states_at_the_fermi_level_per_eV_cm3": 4.3e+21}}, "band_at_the_fermi_surface": {"slope_over_the_undoped_band's": 0.99, "at_each_pair_of_k_points": [0.98, 1.01, 0.98, 0.99], "with_only_the_seven_nearest_put_down_to_the_array": 0.99, "with_the_array's_own_slowing": 0.99, "weight_kept_percent": 93, "on_the_dopant_percent": 3.0, "mostly_in_its_shell": "p", "on_the_replaced_atom_when_undoped_percent": 1.2}, "scattering_potential_for_electrons_eV_ang3": 53.0}, "LAK, a meta-GGA made for gaps and bonding": {"k_mesh": "5×5×5, through Γ", "spin": "It was run without spin.", "outcome": "Each dopant gives 1 free electron to the host's conduction band, or 6.8×10²⁰ cm⁻³.", "undoped_gap_eV": 1.811, "gap_change_eV": -0.005, "conduction_edge": {"shift_eV": -0.073, "weight_kept_percent": 96, "on_the_dopant_percent": 2.4, "split_between": [{"shift_eV": -0.142, "weight_percent": 40}, {"shift_eV": -0.041, "weight_percent": 49}, {"shift_eV": 0.087, "weight_percent": 7}]}, "valence_edge": {"shift_eV": -0.068, "weight_kept_percent": 98, "on_the_dopant_percent": 1.4}, "next_valleys": [{"band": "conduction", "at": "Γ", "from_the_edge_when_undoped_eV": 0.143, "change_eV": -0.01}, {"band": "conduction", "at": "0.94 of the way from Γ to M", "from_the_edge_when_undoped_eV": 0.248, "change_eV": 0.025}], "free_electrons": {"with_the_dopant": {"fermi_level_above_the_conduction_edge_eV": 0.406, "fermi_level_above_the_valence_edge_eV": 2.212, "absorption_edge's_rise_eV": 0.259, "optical_mass_in_electron_masses": 0.354, "unscreened_plasma_energy_eV": 1.63}, "undoped_in_a_uniform_background": {"gap_change_eV": -0.003, "fermi_level_above_the_conduction_edge_eV": 0.388, "absorption_edge's_rise_eV": 0.244, "optical_mass_in_electron_masses": 0.353, "unscreened_plasma_energy_eV": 1.64}, "undoped_with_rigid_bands": {"fermi_level_above_the_conduction_edge_eV": 0.391, "absorption_edge's_rise_eV": 0.25, "optical_mass_in_electron_masses": 0.353, "optical_mass_by_axis": {"across c": 0.335, "along c": 0.395}, "unscreened_plasma_energy_eV": 1.64, "states_at_the_fermi_level_per_eV_cm3": 5.3e+21}}, "band_at_the_fermi_surface": {"slope_over_the_undoped_band's": 0.99, "at_each_pair_of_k_points": [1.0, 1.01, 0.98, 1.0], "with_only_the_seven_nearest_put_down_to_the_array": 0.99, "with_the_array's_own_slowing": 0.97, "weight_kept_percent": 95, "on_the_dopant_percent": 2.8, "mostly_in_its_shell": "s", "on_the_replaced_atom_when_undoped_percent": 1.1}, "scattering_potential_for_electrons_eV_ang3": 60.0}, "agreement": "The methods agree on the number of free carriers. At the undoped lattice the gap narrows in HSE06 and TASK, and changes by no more than 0.01 eV in r²SCAN and LAK. Against the rigid bands', the optical mass changes by no more than 8% in HSE06, r²SCAN, TASK and LAK."}, "run_times": ["PBEsol relaxation of a doped cell in VASP, 6 runs (64 atoms): 314 to 456 s each on 8 vCPUs (AMD EPYC).", "r²SCAN relaxation of a doped cell in VASP, 2 runs (64 atoms): 2,213 to 4,508 s each on 32 vCPUs (AMD EPYC, Intel Xeon).", "r²SCAN bands of the doped cell in VASP (64 atoms): 1,599 s on 32 vCPUs (AMD EPYC).", "r²SCAN stress of the doped cell in VASP (64 atoms): 3,369 s on 32 vCPUs (AMD EPYC).", "r²SCAN stress of the undoped cell in VASP (64 atoms): 1,414 s on 32 vCPUs (AMD EPYC).", "r²SCAN bands of the undoped cell in VASP (64 atoms): 1,501 s on 32 vCPUs (AMD EPYC).", "r²SCAN bands of the undoped cell with carriers in a uniform background in VASP (64 atoms): 1,294 s on 32 vCPUs (AMD EPYC).", "TASK bands of the doped cell in VASP (64 atoms): 2,542 s on 32 vCPUs (AMD EPYC).", "TASK bands of the undoped cell in VASP (64 atoms): 2,260 s on 32 vCPUs (Intel Xeon).", "TASK bands of the undoped cell with carriers in a uniform background in VASP (64 atoms): 1,505 s on 32 vCPUs (AMD EPYC).", "LAK bands of the doped cell in VASP (64 atoms): 1,604 s on 32 vCPUs (AMD EPYC).", "LAK bands of the undoped cell in VASP (64 atoms): 807 s on 32 vCPUs (AMD EPYC).", "LAK bands of the undoped cell with carriers in a uniform background in VASP (64 atoms): 1,355 s on 32 vCPUs (AMD EPYC).", "HSE06 bands of the doped cell in VASP (64 atoms): 4,605 s on 32 vCPUs (Intel Xeon).", "HSE06 bands of the undoped cell in VASP (64 atoms): 5,995 s on 32 vCPUs (AMD EPYC).", "HSE06 bands of the undoped cell with carriers in a uniform background in VASP (64 atoms): 5,179 s on 32 vCPUs (AMD EPYC)."]}